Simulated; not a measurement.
{"series": "Crystals in P4/mmm with 1 Zn and 1 X in the primitive cell (further candidates)", "what_changes": "the element X, and at times its site or the structure's type", "about": "These values are gathered from the members' own records, and the series may have further members that aren't given here. A pair of members is compared in the methods that have both. The methods disagree on it if two put it in opposite orders, each by more than any stated margin, and it's otherwise too close to tell if one is within that margin. Signs are counted likewise. A percentage is null where the mean size is within the margin. Agreement between methods doesn't show that they're right.", "quantities": [{"quantity": "the mean ρλ at 295 K, in 1e-16 Ω m²", "methods_and_checks": ["Plane-wave PAW DFT in our DFT code, on perfect crystals, each at its functional's own 0 K lattice."], "members": [{"member": "NiZn (space group P4/mmm)", "note": "In HSE06 the program warned of a possible lower state, with a gap or unpaired spins, though true metals can get that warning too. A search of the primitive cell found none.", "r²SCAN": 9.8, "PBEsol": 9.59, "RPBE": 10.2, "r²SCAN with spin–orbit coupling": 9.83, "LAK": 9.95, "TASK": 9.76, "HSE06": 9.88, "r²SCAN in VASP": 9.85}, {"member": "PdZn (space group P4/mmm)", "r²SCAN": 10.9, "PBEsol": 10.8, "RPBE": 11.5, "r²SCAN with spin–orbit coupling": 11.0, "LAK": 10.9, "TASK": 10.9, "HSE06": 11.1}, {"member": "PtZn (space group P4/mmm)", "r²SCAN": 10.7, "PBEsol": 10.5, "RPBE": 11.0, "r²SCAN with spin–orbit coupling": 11.1, "LAK": 10.7, "TASK": 10.7, "HSE06": 10.8}], "agreement": {"margin": 0.05, "all methods": {"on_each_member's_sign": {"agree": 3, "disagree": 0}, "on_each_pair's_order": {"agree": 2, "disagree": 1}}, "PBEsol against r²SCAN": {"on_each_member's_sign": {"agree": 3, "disagree": 0}, "on_each_pair's_order": {"agree": 3, "disagree": 0}, "mean_difference": -0.17, "mean_absolute_difference_as_percent_of_the_mean_size": 1.6, "mean_absolute_difference_in_changes_between_members_as_percent_of_their_mean_size": 10.0}, "RPBE against r²SCAN": {"on_each_member's_sign": {"agree": 3, "disagree": 0}, "on_each_pair's_order": {"agree": 3, "disagree": 0}, "mean_difference": 0.433, "mean_absolute_difference_as_percent_of_the_mean_size": 4.1, "mean_absolute_difference_in_changes_between_members_as_percent_of_their_mean_size": 27.3}, "r²SCAN with spin–orbit coupling against r²SCAN": {"on_each_member's_sign": {"agree": 3, "disagree": 0}, "on_each_pair's_order": {"agree": 2, "disagree": 1}, "mean_difference": 0.177, "mean_absolute_difference_as_percent_of_the_mean_size": 1.7, "mean_absolute_difference_in_changes_between_members_as_percent_of_their_mean_size": 33.6}, "LAK against r²SCAN": {"on_each_member's_sign": {"agree": 3, "disagree": 0}, "on_each_pair's_order": {"agree": 3, "disagree": 0}, "mean_difference": 0.05, "mean_absolute_difference_as_percent_of_the_mean_size": 0.5, "mean_absolute_difference_in_changes_between_members_as_percent_of_their_mean_size": 13.6}, "TASK against r²SCAN": {"on_each_member's_sign": {"agree": 3, "disagree": 0}, "on_each_pair's_order": {"agree": 3, "disagree": 0}, "mean_difference": -0.0133, "mean_absolute_difference_as_percent_of_the_mean_size": 0.1, "mean_absolute_difference_in_changes_between_members_as_percent_of_their_mean_size": 3.6}, "HSE06 against r²SCAN": {"on_each_member's_sign": {"agree": 3, "disagree": 0}, "on_each_pair's_order": {"agree": 3, "disagree": 0}, "mean_difference": 0.127, "mean_absolute_difference_as_percent_of_the_mean_size": 1.2, "mean_absolute_difference_in_changes_between_members_as_percent_of_their_mean_size": 10.9}}}, {"quantity": "the bulk's mean phonon-limited resistivity at 295 K, in µΩ cm", "methods_and_checks": ["Plane-wave PAW DFT in our DFT code, on perfect crystals, each at its functional's own 0 K lattice. The linearised Boltzmann equation was solved with harmonic phonons and their couplings from density-functional perturbation theory. It leaves out thermal expansion, anharmonicity, defects, and scattering by other electrons or by spins. A mean resistivity is that of the mean conductivity. A mean free path is the Fermi surface's ρλ over the resistivity, unless it's weighted by the current. This method missed its lab check. At room temperature the main method differed from the measured phonon-limited resistivities of 10 compounds by a factor of 1.6 on average (7 too low). Studies of one compound can differ by 70%. It differed from 16 less certain values, most of which include defects' resistance, by a factor of 1.9 on average (15 too low)."], "members": [{"member": "NiZn (space group P4/mmm)", "r²SCAN": 3.7, "PBEsol": 3.57, "RPBE": 4.21}, {"member": "PdZn (space group P4/mmm)", "r²SCAN": 3.81, "PBEsol": 3.59, "RPBE": 4.15, "r²SCAN with spin–orbit coupling": 3.86}, {"member": "PtZn (space group P4/mmm)", "r²SCAN": 3.1, "PBEsol": 3.01, "RPBE": 3.53, "r²SCAN with spin–orbit coupling": 3.54}], "agreement": {"margin": 0.05, "all methods": {"on_each_member's_sign": {"agree": 3, "disagree": 0}, "on_each_pair's_order": {"agree": 2, "disagree": 1}}, "PBEsol against r²SCAN": {"on_each_member's_sign": {"agree": 3, "disagree": 0}, "on_each_pair's_order": {"agree": 2, "disagree": 0, "too_close_to_tell": 1}, "mean_difference": -0.147, "mean_absolute_difference_as_percent_of_the_mean_size": 4.1, "mean_absolute_difference_in_changes_between_members_as_percent_of_their_mean_size": 18.3}, "RPBE against r²SCAN": {"on_each_member's_sign": {"agree": 3, "disagree": 0}, "on_each_pair's_order": {"agree": 2, "disagree": 1}, "mean_difference": 0.427, "mean_absolute_difference_as_percent_of_the_mean_size": 12.1, "mean_absolute_difference_in_changes_between_members_as_percent_of_their_mean_size": 23.9}, "r²SCAN with spin–orbit coupling against r²SCAN": {"on_each_member's_sign": {"agree": 2, "disagree": 0}, "on_each_pair's_order": {"agree": 1, "disagree": 0}, "mean_difference": 0.245, "mean_absolute_difference_as_percent_of_the_mean_size": 7.1, "mean_absolute_difference_in_changes_between_members_as_percent_of_their_mean_size": 54.9}}}, {"quantity": "the mean resistivity of a 10 nm square line with diffuse walls at 295 K, in µΩ cm", "methods_and_checks": ["Plane-wave PAW DFT in our DFT code, on perfect crystals, each at its functional's own 0 K lattice. Each film or square line is a flawless single crystal at 295 K, with the bulk's bands, and with walls that are assumed to scatter every electron diffusely. Grain boundaries, liners, surface states and confinement are left out, so the narrowest widths only show that model's limit. It's solved in the relaxation-time approximation, in which each state takes the transport time of the nearest patch of the Fermi surface in the bulk's full Boltzmann solution for scattering by phonons. A mean is over 192 evenly spread orientations, as for long grains in series. This model passed its lab check on elemental metals' films. With diffuse faces the main method differed from 16 measured rises in resistivity of thin single-crystal films, of 6 elemental metals and nearly all from one laboratory, by 39% on average (12 too low), where our limit for passing is 50%, and gave about half of the one magnet's. It differed from 12 less certain values by a factor of 1.5 on average. An earlier study of this model missed a stricter limit on more films. Lines are unchecked. No compound has a firm check."], "members": [{"member": "NiZn (space group P4/mmm)", "r²SCAN": 15.4, "PBEsol": 14.9, "RPBE": 16.2}, {"member": "PdZn (space group P4/mmm)", "r²SCAN": 16.5, "PBEsol": 16.2, "RPBE": 17.5, "r²SCAN with spin–orbit coupling": 16.5}, {"member": "PtZn (space group P4/mmm)", "r²SCAN": 14.2, "PBEsol": 13.9, "RPBE": 15.0, "r²SCAN with spin–orbit coupling": 15.0}], "agreement": {"margin": 0.2, "all methods": {"on_each_member's_sign": {"agree": 3, "disagree": 0}, "on_each_pair's_order": {"agree": 3, "disagree": 0}}, "PBEsol against r²SCAN": {"on_each_member's_sign": {"agree": 3, "disagree": 0}, "on_each_pair's_order": {"agree": 3, "disagree": 0}, "mean_difference": -0.367, "mean_absolute_difference_as_percent_of_the_mean_size": 2.4, "mean_absolute_difference_in_changes_between_members_as_percent_of_their_mean_size": 8.7}, "RPBE against r²SCAN": {"on_each_member's_sign": {"agree": 3, "disagree": 0}, "on_each_pair's_order": {"agree": 3, "disagree": 0}, "mean_difference": 0.867, "mean_absolute_difference_as_percent_of_the_mean_size": 5.6, "mean_absolute_difference_in_changes_between_members_as_percent_of_their_mean_size": 8.7}, "r²SCAN with spin–orbit coupling against r²SCAN": {"on_each_member's_sign": {"agree": 2, "disagree": 0}, "on_each_pair's_order": {"agree": 1, "disagree": 0}, "mean_difference": 0.4, "mean_absolute_difference_as_percent_of_the_mean_size": 2.6, "mean_absolute_difference_in_changes_between_members_as_percent_of_their_mean_size": 34.8}}}]}